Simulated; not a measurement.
{"formula": "Hf6CoAl2", "space_group": "P-62m", "property": "optical response and colour of a metal", "method": {"name": "r²SCAN", "program": "dft", "known_error": "In our tests on 21 metals, its reflectance near 633 nm missed the measured one by 4 percentage points in the median, but by 19 to 28 in copper, TiN and AuAl₂, and in an earlier test by 38 in VN."}, "notes": ["The spectrum is that of independent particles, without local fields or spin–orbit coupling. The free electrons' damping isn't calculated, but taken as 0.1 eV. The transitions between bands are smeared by 0.1 eV, and their lifetimes, which would smooth peaks and dips, are left out.", "A reflectance is a flat surface's at normal incidence, and the colour is that of its mirror reflection in daylight. They and ε are means over polarisations. The film is free-standing and has that mean ε, and the sunlight is AM1.5G. The sphere is far smaller than the wavelength, and a value for a range is a mean over photon energy.", "The lowest plasmon is taken as the first energy at which ε₁ rises through zero with an ε₂ under 2, or under 5 if that zero is sharp. The strongest peak of energy loss can lie far higher. Over 8 eV ε₁ often grazes zero, so the plasmon can be many eV wide, and another zero could have counted. Its energy hasn't been tested against measurement."], "structure": {"cell": {"a": 7.827, "c": 3.287}, "sites": [["Hf", "3f", 0.3983, 0, 0], ["Hf", "3g", 0.7505, 0, 0.5], ["Co", "1a", 0, 0, 0], ["Al", "2d", "1/3", "2/3", 0.5]], "relaxed_in": "r²SCAN", "starting_structure": "a calculated one from the Materials Project"}, "values": {"unscreened_plasma_energy_of_free_electrons_eV": 3.67, "least_unscreened_plasma_energy_over_polarisations_eV": 2.06, "polarisation_of_plasmon_and_onset": "along c", "lowest_plasmon_eV": 17.12, "interband_onset_eV": null, "reflectance_percent": {"450 nm": 49, "550 nm": 50, "633 nm": 48, "650 nm": 48}, "permittivity_at_633_nm": {"ε1": 5.0, "ε2": 18}, "interband_ε2": {"0.5 eV": 47, "0.75 eV": 33, "1 eV": 24, "1.25 eV": 24, "1.5 eV": 22, "2 eV": 18, "3 eV": 15, "5 eV": 9.0}, "colour_CIELAB": {"L*": 76, "a*": -2, "b*": 1, "C*": 2}, "sunlight_absorbed_by_an_opaque_piece_percent": 45, "daylight_through_a_10_nm_film_percent": 24, "width_of_hyperbolic_range_eV": 0.0, "absorption_of_a_small_sphere_in_water_um2_per_um3": {"400 to 700 nm": 14, "700 to 1350 nm": 5.8}, "mean_interband_ε2_from_800_to_2500_nm": 28}, "ground_state": {"method": "r²SCAN", "program": "dft", "energy_above_hull_meV_per_atom": 0, "magnetic_order": "none"}, "notes_on_the_results": {"notes": ["The free electrons' plasma energy is 3.67 eV (2.1 across c and 5.6 along c). The plasmon is given for light polarised along c, where the crystal conducts best. That polarisation's ε₁ first rises through zero at 1.82 eV, but with an ε₂ of 13 that is too damped to count as a plasmon. The lowest zero that is sharp, or has little loss, is the plasmon at 17.12 eV.", "For light polarised along c, the ε₂ of the transitions between bands is already over 1 at 0.3 eV, the lowest energy that is looked at, so no onset is given. A clear window, in which it stays under 1 just above the plasmon, is looked for only where the plasmon lies under 5 eV.", "At 633 nm, depending on the polarisation, it reflects 50% across c and 45% along c, a contrast of 6 points by the unrounded values.", "The absorption of a small sphere of it in water has no strong, clear peak between 0.5 and 5 eV, but rises to 54 μm² per μm³ by 5 eV. The sphere's plasmon needs ε₁ near −3.5 and a small ε₂.", "From 0.40 eV to 1.82 eV, ε₁ is negative for one polarisation and positive for another, and that is the widest of several such stretches. But to count as hyperbolic it has to be larger in size than ε₂ in both, and no such range is 0.05 eV wide. Within that stretch it comes nearest at 1.12 eV, where ε is 9.7 + 27i across c and −15 + 19i along c."]}, "run_times": {"this_property": ["r²SCAN single point with independent-particle optics (9 atoms, 468 k-points, 179 bands, k·p interpolation between the k-points): 4.4 min on 4 vCPUs (Intel Xeon)."]}}